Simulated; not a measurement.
{"formula": "Tl2B12H12", "space_group": "Fm-3", "property": "large polarons", "method": {"name": "r²SCAN, by Fröhlich's model and Feynman's solution of it, from the band masses, the Born charges and the vibrations at Γ", "program": "dft", "known_error": "In our tests on six simple semiconductors and halides, the electrons' coupling lay within 20% of the value that follows from measurements in five (listed by Devreese, arXiv:cond-mat/0004497) and was half of it in CuCl (whose measured phonon we took from memory), and holes, edges of d or f bands and compounds of Pb, Bi or Po weren't tested."}, "notes": ["Spin–orbit coupling is left out. Where an edge is made of the levels of Tl, other than s levels, it can change that carrier's mass severalfold, and the other values change with the mass.", "Masses are in electron masses, at the polar phonons' energy from each band edge, and α is the Fröhlich coupling. The model leaves out short-range forces, which can trap a carrier whatever its α.", "The remaining notes are on the crystal's structure and ground state.", "The gap in r²SCAN is typically 20 to 30% too narrow, by our tests.", "With spin–orbit coupling a gap in r²SCAN is usually too narrow, so it needn't be nearer the real one than the gap without."], "caution": "Some of these results are doubtful; see the notes after them.", "values": {"electron_frohlich_coupling": 6.2, "electron_polaron_binding_meV": null, "electron_polaron_mass_m_e": null, "hole_frohlich_coupling": 6.51, "hole_polaron_binding_meV": null, "hole_polaron_mass_m_e": null, "mean_longitudinal_polar_phonon_meV": 14}, "structure": {"cell": {"a": 10.707}, "sites": [["Tl", "8c", 0.25, 0.25, 0.25], ["B", "48h", 0, 0.0825, 0.1344], ["H", "48h", 0, 0.1399, 0.2306]], "relaxed_in": "r²SCAN", "starting_structure": "a calculated one from the Materials Project"}, "ground_state": {"method": "r²SCAN", "program": "dft", "energy_above_hull_meV_per_atom": 0, "magnetic_order": "none"}, "notes_on_the_results": {"notes": ["ε∞ is 3.16 and ε₀ is too large to be sure of, and 1/ε∞ − 1/ε₀, as a mean over directions, is 0.202. The longitudinal polar modes that screen most lie at about 12 meV.", "Electrons, at X: the conductivity mass is 0.84, and α uses ⟨√m⟩² = 0.91. Summed over the polar modes, α is 6.20, and with a mean phonon of 14 meV the length √(ħ/2mω) is 17.1 Å. The polaron is bound by 99.9 meV, and its mass is 11. With the band's anisotropy, the coupling is taken to add to the polaron's mass as α = 6.88 would in a round band. By direction and band, the masses run from about 0.49 to 1.8 or more, so one mass stands for them only roughly. The polaron's binding and mass count as no value, since so strongly coupled a carrier may well trap itself and hop, which a large polaron's model doesn't describe.", "Holes, at Γ: the conductivity mass is 1.0, and α uses ⟨√m⟩² = 1.0. Summed over the polar modes, α is 6.51, and with a mean phonon of 14 meV the length √(ħ/2mω) is 16.3 Å. The polaron is bound by 106 meV, and its mass is 9.9. The polaron's binding and mass count as no value, since so strongly coupled a carrier may well trap itself and hop, which a large polaron's model doesn't describe."]}, "run_times": {"this_property": ["r²SCAN DFPT Γ-point phonons, permittivity and Born charges with their ground state (26 atoms, 3×3×3 k-mesh, further k-points of its own for the field's response): 20 s on 16 vCPUs (AMD EPYC).", "r²SCAN single point with band energies, 2 runs (26 atoms, 3×3×3 k-mesh, bands at 56 k-points): 7 to 10 s each on 16 vCPUs (AMD EPYC).", "Together these used 9.9 vCPU-minutes."]}}